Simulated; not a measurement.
{"formula": "C12H14CoN4O5Se2", "space_group": "P-1", "property": "electric field gradients and quadrupole couplings", "method": {"name": "r²SCAN+rVV10", "program": "dft", "known_error": "In our tests on 74 crystals, none a known magnet or with a U, 83 quadrupole couplings lay typically 10% from the measured ones, but small ones can be far off, and in four salts with nearly degenerate d orbitals Fe's Mössbauer splittings were mostly 1.6 to 3 times too large."}, "notes": ["The gradients are for atoms at rest. Vzz is the tensor's principal value of largest size. A coupling is the size of eQVzz/h, for the isotope's tabulated quadrupole moment Q (Stone, IAEA, INDC(NDS)-0833, 2021). A site's number counts its element's sites in the structure's order.", "The gradients are those of the magnetic state, whose order, uneven filling of the orbitals or slight distortion can give a site a gradient or an asymmetry that the structure's symmetry forbids. Where it makes a site's atoms differ, the largest is given. An NQR line leaves out the hyperfine field of that order, which would split it.", "Our tests had no ²H, and no ¹⁴N in a molecule. Where water or a CH₃, NH₃ or NH₄ group turns, a measured coupling is an average, and can be far smaller.", "The remaining notes are on the crystal's structure and ground state.", "Without a U, the gap in r²SCAN+rVV10 of a compound with moments on an open d shell can be several times too narrow.", "r²SCAN+rVV10 can choose the wrong magnetic order, or give one to a crystal that really has none."], "caution": "Some of these results are doubtful; see the notes after them.", "values": {"sites": {"Co": {"Vzz_1e21_V_per_m2": -17.0, "asymmetry": 0.39, "Vzz_axis": "towards a neighbouring N", "isotope": "59Co", "quadrupole_coupling_size_MHz": 172, "highest_NQR_line_MHz": 36.3}, "C1": {"Vzz_1e21_V_per_m2": -3.37, "asymmetry": 0.01}, "C2": {"Vzz_1e21_V_per_m2": -3.18, "asymmetry": 0.3}, "C3": {"Vzz_1e21_V_per_m2": -3.1, "asymmetry": 0.29}, "C4": {"Vzz_1e21_V_per_m2": 2.93, "asymmetry": 0.15}, "C5": {"Vzz_1e21_V_per_m2": 2.98, "asymmetry": 0.11}, "C6": {"Vzz_1e21_V_per_m2": 2.93, "asymmetry": 0.28}, "C7": {"Vzz_1e21_V_per_m2": 2.9, "asymmetry": 0.34}, "C8": {"Vzz_1e21_V_per_m2": 3.05, "asymmetry": 0.16}, "C9": {"Vzz_1e21_V_per_m2": 3.06, "asymmetry": 0.2}, "C10": {"Vzz_1e21_V_per_m2": -3.41, "asymmetry": 0.36}, "C11": {"Vzz_1e21_V_per_m2": -3.21, "asymmetry": 0.33}, "C12": {"Vzz_1e21_V_per_m2": -3.42, "asymmetry": 0.05}, "O1": {"Vzz_1e21_V_per_m2": 26.0, "asymmetry": 0.38, "isotope": "17O", "quadrupole_coupling_size_MHz": 16.1, "highest_NQR_line_MHz": 4.7}, "O2": {"Vzz_1e21_V_per_m2": -13.7, "asymmetry": 0.69, "isotope": "17O", "quadrupole_coupling_size_MHz": 8.48, "highest_NQR_line_MHz": 2.36}, "O3": {"Vzz_1e21_V_per_m2": -13.6, "asymmetry": 0.8, "isotope": "17O", "quadrupole_coupling_size_MHz": 8.41, "highest_NQR_line_MHz": 2.3}, "O4": {"Vzz_1e21_V_per_m2": -15.2, "asymmetry": 0.62, "isotope": "17O", "quadrupole_coupling_size_MHz": 9.41, "highest_NQR_line_MHz": 2.65}, "O5": {"Vzz_1e21_V_per_m2": 25.8, "asymmetry": 0.38, "isotope": "17O", "quadrupole_coupling_size_MHz": 16.0, "highest_NQR_line_MHz": 4.67}, "N1": {"Vzz_1e21_V_per_m2": -3.38, "asymmetry": 0.08, "isotope": "14N", "quadrupole_coupling_size_MHz": 1.67, "highest_NQR_line_MHz": 1.28}, "N2": {"Vzz_1e21_V_per_m2": 5.16, "asymmetry": 0.37, "isotope": "14N", "quadrupole_coupling_size_MHz": 2.55, "highest_NQR_line_MHz": 2.15}, "N3": {"Vzz_1e21_V_per_m2": 5.31, "asymmetry": 0.35, "isotope": "14N", "quadrupole_coupling_size_MHz": 2.63, "highest_NQR_line_MHz": 2.2}, "N4": {"Vzz_1e21_V_per_m2": -3.09, "asymmetry": 0.07, "isotope": "14N", "quadrupole_coupling_size_MHz": 1.53, "highest_NQR_line_MHz": 1.17}, "H1": {"Vzz_1e21_V_per_m2": 2.78, "asymmetry": 0.07, "isotope": "2H", "quadrupole_coupling_size_MHz": 0.192, "highest_NQR_line_MHz": 0.148}, "H2": {"Vzz_1e21_V_per_m2": 2.77, "asymmetry": 0.09, "isotope": "2H", "quadrupole_coupling_size_MHz": 0.191, "highest_NQR_line_MHz": 0.147}, "H3": {"Vzz_1e21_V_per_m2": 3.52, "asymmetry": 0.14, "isotope": "2H", "quadrupole_coupling_size_MHz": 0.243, "highest_NQR_line_MHz": 0.191}, "H4": {"Vzz_1e21_V_per_m2": 3.59, "asymmetry": 0.13, "isotope": "2H", "quadrupole_coupling_size_MHz": 0.248, "highest_NQR_line_MHz": 0.194}, "H5": {"Vzz_1e21_V_per_m2": 2.79, "asymmetry": 0.07, "isotope": "2H", "quadrupole_coupling_size_MHz": 0.193, "highest_NQR_line_MHz": 0.148}, "H6": {"Vzz_1e21_V_per_m2": 2.84, "asymmetry": 0.07, "isotope": "2H", "quadrupole_coupling_size_MHz": 0.196, "highest_NQR_line_MHz": 0.151}, "H7": {"Vzz_1e21_V_per_m2": 2.82, "asymmetry": 0.16, "isotope": "2H", "quadrupole_coupling_size_MHz": 0.195, "highest_NQR_line_MHz": 0.154}, "H8": {"Vzz_1e21_V_per_m2": 3.96, "asymmetry": 0.12, "isotope": "2H", "quadrupole_coupling_size_MHz": 0.273, "highest_NQR_line_MHz": 0.213}, "H9": {"Vzz_1e21_V_per_m2": 2.84, "asymmetry": 0.09, "isotope": "2H", "quadrupole_coupling_size_MHz": 0.196, "highest_NQR_line_MHz": 0.151}, "H10": {"Vzz_1e21_V_per_m2": 2.75, "asymmetry": 0.08, "isotope": "2H", "quadrupole_coupling_size_MHz": 0.19, "highest_NQR_line_MHz": 0.146}, "H11": {"Vzz_1e21_V_per_m2": 3.59, "asymmetry": 0.13, "isotope": "2H", "quadrupole_coupling_size_MHz": 0.248, "highest_NQR_line_MHz": 0.194}, "H12": {"Vzz_1e21_V_per_m2": 3.58, "asymmetry": 0.14, "isotope": "2H", "quadrupole_coupling_size_MHz": 0.248, "highest_NQR_line_MHz": 0.195}, "H13": {"Vzz_1e21_V_per_m2": 2.55, "asymmetry": 0.09, "isotope": "2H", "quadrupole_coupling_size_MHz": 0.176, "highest_NQR_line_MHz": 0.136}, "H14": {"Vzz_1e21_V_per_m2": 2.74, "asymmetry": 0.1, "isotope": "2H", "quadrupole_coupling_size_MHz": 0.189, "highest_NQR_line_MHz": 0.147}, "Se1": {"Vzz_1e21_V_per_m2": 55.8, "asymmetry": 0.06}, "Se2": {"Vzz_1e21_V_per_m2": 55.8, "asymmetry": 0.04}}}, "structure": {"cell": {"a": 7.154, "b": 9.688, "c": 11.965, "alpha": 83.69, "beta": 79.9, "gamma": 84.03}, "sites": [["Co", "2i", 0.2352, 0.2099, 0.4673], ["C", "2i", 0.0727, 0.7298, 0.3177], ["C", "2i", 0.0961, 0.0694, 0.2094], ["C", "2i", 0.0843, 0.313, 0.2028], ["C", "2i", 0.1586, 0.0745, 0.0937], ["C", "2i", 0.1503, 0.3221, 0.0876], ["C", "2i", 0.1908, 0.2022, 0.0293], ["C", "2i", 0.2651, 0.21, 0.9069], ["C", "2i", 0.2614, 0.3362, 0.8381], ["C", "2i", 0.3433, 0.0909, 0.8532], ["C", "2i", 0.3293, 0.3413, 0.723], ["C", "2i", 0.4069, 0.0994, 0.7376], ["C", "2i", 0.479, 0.748, 0.7632], ["O", "2i", 0.0162, 0.1795, 0.3753], ["O", "2i", 0.1908, 0.4248, 0.4282], ["O", "2i", 0.2656, 0.6091, 0.5577], ["O", "2i", 0.2664, 0.9895, 0.5112], ["O", "2i", 0.4517, 0.228, 0.5619], ["N", "2i", 0.0314, 0.2254, 0.605], ["N", "2i", 0.0623, 0.1877, 0.262], ["N", "2i", 0.3972, 0.2231, 0.6748], ["N", "2i", 0.4343, 0.2151, 0.3261], ["H", "2i", 0.0531, 0.4022, 0.252], ["H", "2i", 0.0734, -0.0254, 0.2647], ["H", "2i", 0.1595, 0.9394, 0.5528], ["H", "2i", 0.1611, 0.6804, 0.5764], ["H", "2i", 0.1835, -0.0239, 0.0561], ["H", "2i", 0.1744, 0.4249, 0.0454], ["H", "2i", 0.2039, 0.4928, 0.4824], ["H", "2i", 0.2565, 0.4636, 0.3553], ["H", "2i", 0.207, 0.4343, 0.8719], ["H", "2i", 0.3558, -0.0115, 0.8993], ["H", "2i", 0.3714, 0.6594, 0.5154], ["H", "2i", 0.3658, 0.9192, 0.4823], ["H", "2i", 0.3279, 0.4362, 0.666], ["H", "2i", 0.4634, 0.0104, 0.6914], ["Se", "2i", 0.232, 0.6684, 0.1989], ["Se", "2i", 0.3519, 0.7001, 0.9006]], "relaxed_in": "r²SCAN+rVV10", "starting_structure": "a measured one from the Crystallography Open Database"}, "ground_state": {"method": "r²SCAN+rVV10", "program": "dft", "energy_above_hull_meV_per_atom": 312, "magnetic_order": "antiferromagnetic"}, "notes_on_the_results": {"notes": ["By Löwdin's projections, Co's d orbitals hold 7.23 electrons, and dxy + dx²−y² − (dxz + dyz)/2 − dz² is −0.44, with z along the axis of Vzz. These counts move charge from anions to cations, so they compare only between sites with like neighbours, and to about 0.03 electron. A positive imbalance makes Vzz more positive, but uneven p orbitals, which aren't counted, often outweigh it.", "Where the asymmetry is near 1, Vzz's sign and axis say little."]}, "run_times": {"this_property": ["r²SCAN+rVV10 single point with electric field gradients (152 atoms, 30 k-points, spin-polarised): 18 min on 16 vCPUs (AMD EPYC).", "r²SCAN+rVV10 single point (152 atoms, 30 k-points, spin-polarised): 24 min on 16 vCPUs (AMD EPYC).", "Together these used 11 vCPU-hours."]}}